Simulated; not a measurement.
{"formula": "K2Li2NpSe4", "space_group": "C2/m", "property": "Bader charges", "method": {"name": "r²SCAN+rVV10, with Bader's analysis of the density", "program": "our DFT code", "known_error": "In our tests on over 100 crystals, our DFT code's and VASP's mean charges of an element differed by 0.01 e in the median, and by about 0.3 e at most, in perchlorates, where our DFT code's match a calculation with all the electrons."}, "notes": ["Sites are numbered by element in the order of the structure's list, and are given only where an element's atoms differ by 0.05 e or more.", "A Bader charge is not an oxidation state: in a salt it's usually smaller, and in an alloy it also counts how the atoms share the space.", "Our own script averages the atoms' charges, and gives any maximum of the density on a bond between two like atoms of a non-metal or metalloid to those atoms.", "The values leave out spin–orbit coupling.", "The remaining notes are on the crystal's structure and ground state.", "A partly filled 5f shell has several states in r²SCAN, and a calculation can end in one that is up to 0.1 eV per atom above the lowest, with another gap and another ranking of the magnetic orders.", "The ground state's moments on neptunium are the spins alone, without the orbital moments that spin–orbit coupling brings. The real moments on neptunium, and their order, may be quite different, or they may vanish.", "r²SCAN puts the filled 5f levels of neptunium too high and the empty ones too low, so the real gap may be much wider than r²SCAN's.", "With spin–orbit coupling a gap in r²SCAN+rVV10 is usually too narrow, so it needn't be nearer the real one than the gap without.", "r²SCAN+rVV10 can choose the wrong magnetic order, or give one to a crystal that really has none."], "values": {"mean_charges_e": {"K": 0.81, "Li": 0.87, "Np": 1.9, "Se": -1.32}, "charges_of_unlike_sites_e": {"Se1": -1.4, "Se2": -1.23}, "mean_basin_volumes_Å3": {"K": 22.1, "Li": 3.6, "Np": 20.4, "Se": 40.0}}, "structure": {"cell": {"a": 15.249, "b": 4.211, "c": 7.707, "beta": 110.53}, "sites": [["K", "4i", 0.1377, 0, 0.5623], ["Li", "4i", 0.317, 0, 0.0108], ["Np", "2a", 0, 0, 0], ["Se", "4i", 0.1965, 0, 0.1776], ["Se", "4i", 0.4836, 0, 0.2378]], "relaxed_in": "r²SCAN+rVV10", "starting_structure": "a calculated one from the Alexandria database"}, "ground_state": {"method": "r²SCAN+rVV10", "program": "our DFT code", "energy_above_hull_meV_per_atom": 0, "magnetic_order": "antiferromagnetic"}, "run_times": {"this_property": ["Our DFT code, r²SCAN+rVV10 single point with Bader charges (18 atoms, 100 k-points, spin-polarised): 4.9 min on 16 vCPUs (Intel Xeon)."]}}